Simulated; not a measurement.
{"formula": "Cu2CdSiSe2S2", "space_group": "C2", "property": "orbital make-up of the electronic states", "method": {"name": "r²SCAN, with Löwdin's projections of the states", "program": "our DFT code", "known_error": "In our tests on 61 crystals, our DFT code and VASP agreed within 0.05 eV on a centre and 1 point on a share nine times in ten, but another choice of orbitals often changes a share by 10 to 60% of itself, and typically moves a centre by 0.1 eV, or by 0.3 for an early metal's d and 0.7 for a metal's p."}, "notes": ["Our DFT code projects the states on free atoms' orbitals, made orthogonal by Löwdin's method, and our own script averages over energy, so counts and shares are approximate.", "A shell's centre is the mean energy of the middle 80% of its filled states, over all its element's atoms, and its marks are the means around their 10% and 90% points. Its count includes its share of the bonds, so a formally empty shell has one too.", "In our tests against measurement (in arXiv:1505.05245 and arXiv:2007.11150), r²SCAN put the d states of Zn and Cd 1.6 to 3.2 eV too high.", "Energies are from the valence-band top, and states are counted down to −12 eV, or −17 for Cd 4d, Si 3p, Se 4p and S 3p. A shell may have gaps between its marks, so its centre is a mean and needn't be a level. Weight in a distant band can pull a mark far out, and the centre too.", "The shares of the highest filled and the lowest empty state are means over any states that are degenerate with them. Those within 0.3 eV can differ, since a flatter band nearby can outweigh that state.", "These states are calculated without spin–orbit coupling, which would split Se 4p.", "The remaining notes are on the crystal's structure and ground state.", "r²SCAN puts Cu's and Ag's filled d levels too high, so such a compound's gap is typically 0.6 to 1.1 eV too narrow, and can close."], "caution": "Some of these results are doubtful; see the notes after them.", "structure": {"cell": {"a": 11.878, "b": 5.59, "c": 5.598, "beta": 117.18}, "sites": [["Cu", "4c", 0.2504, 0, 0.2791], ["Cd", "2a", 0, 0.4972, 0], ["Si", "2b", 0, 0.018, 0.5], ["Se", "4c", 0.1342, 0.7866, 0.8546], ["S", "4c", 0.1269, 0.2277, 0.4059]], "relaxed_in": "r²SCAN", "starting_structure": "a calculated one from the Open Quantum Materials Database"}, "values": {"filled_shells": {"Cu 3d": {"electrons_per_atom": 9.8, "centre_eV": -1.69, "lower_mark_eV": -3.6, "upper_mark_eV": -0.6}, "Cd 4d": {"electrons_per_atom": 10.0, "centre_eV": -9.0, "lower_mark_eV": -9.2, "upper_mark_eV": -8.5}, "Si 3p": {"electrons_per_atom": 2.2, "centre_eV": null, "lower_mark_eV": null, "upper_mark_eV": -2.6}, "Se 4p": {"electrons_per_atom": 4.8, "centre_eV": -3.59, "lower_mark_eV": -6.3, "upper_mark_eV": -0.8}, "S 3p": {"electrons_per_atom": 4.9, "centre_eV": -4.25, "lower_mark_eV": -6.9, "upper_mark_eV": -1.2}}, "shares_within_0.3_eV_of_the_valence_band_top_percent": {"Cu 3d": 51, "Se 4p": 27, "S 3p": 17, "Si 3p": 1, "the rest": 4}, "shares_within_0.3_eV_of_the_conduction_band_bottom_percent": {"Se 4p": 10, "S 3p": 7, "Cu 3d": 3, "the rest": 80}, "shares_of_the_highest_filled_state_percent": {"Cu 3d": 48, "Se 4p": 26, "S 3p": 22, "the rest": 3}, "shares_of_the_lowest_empty_state_percent": {"Se 4p": 6, "S 3p": 4, "Cu 3d": 2, "the rest": 88}}, "ground_state": {"method": "r²SCAN", "program": "our DFT code", "energy_above_hull_meV_per_atom": 12, "magnetic_order": "none"}, "notes_on_the_results": {"notes": ["Part of Si 3p lies far down, among the s bands, which pull its lower mark down to −14.1 eV, and can pull its centre too, which comes out at −7.35 eV, so neither is given as a value.", "The rest of the states lies in shells that aren't named, such as most elements' outer s, or in no orbital, as between the atoms. At the conduction-band bottom it is so large that the named shells are a poor description. Most metals' empty p shells aren't projected on, so their neighbours' counts and shares take in part of that weight."]}, "run_times": {"this_property": ["Our DFT code, r²SCAN single point with density of states (8 atoms, 5×5×5 k-mesh, 11×11×11 k-mesh for the density of states): 34 s on 16 vCPUs (AMD EPYC)."]}}